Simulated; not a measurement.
{"defect": "a vacancy of O", "place": "1.8 Å into the amorphous Al₂O₃ from interface 2, the lower cation-terminated (001) face of InAs under Al₂O₃", "stack": "Al₂O₃ on In-terminated InAs(001)", "series": ["the O vacancy in a stack of Al₂O₃ on In-terminated InAs(001), by its depth at interface 2, the lower cation-terminated (001) face of InAs under Al₂O₃"], "model": "The clean cell has 256 atoms and is 12.2 × 12.2 Å in the plane. It repeats 16 Å of InAs and 13 Å of amorphous Al₂O₃, with no vacuum. The cell is a periodic stack of 16 Å of InAs(001), at its own r²SCAN lattice in the plane, and 13 Å of amorphous Al₂O₃, of about 3.2 g/cm³. The channel's two faces have 34 In–O and 2 In–H bonds. The film has just enough oxygen to close every shell. The learned potentials NEP89 and PET-MAD melted the film and cooled it over about 140 ps, with restraints that kept the faces' chosen bonds, the layers and a small dipole, and kept it from crystallising. It was chosen from several such quenches for a clean gap and a weak field in the channel, in r²SCAN. r²SCAN made and undid 24 defects in it, to let it settle, and relaxed its atoms and its period. A real interface has many local structures, and this is only one model.", "method": "Plane-wave PAW DFT in our DFT code, with waves that fade out about a cutoff of 510 eV and end at 561, the one k-point (¼, ¼, ¼) and 0.01 eV of Gaussian smearing. The meta-GGA r²SCAN and the screened hybrid HSE06 each relaxed all the atoms, at a fixed lattice. The learned potential PET-MAD, which knows no charge, relaxed 50 starts near this site and proposed 12 forms. Rough neutral single points, and then the relaxed states' orbitals, suggested which charges could be stable with the Fermi level between about -1.6 and 2.5 eV on HSE06's scale below. No charge past ±4 was tried, nor past ±2 in a cell that differs from the clean one only by an O atom or an added H. r²SCAN relaxed the likeliest forms, and some that were built by rule, with the charge +2, +1 or 0. In each charge that it held, it also relaxed any new form among the lowest two that another learned potential found from those forms and 32 or more distortions. That search had two rounds, whose starts and forms are counted together, repeats included. The second had more and other distortions, and handed up to twice as many forms to r²SCAN. HSE06 relaxed the lowest of them and further starts, with the charge +2, +1 or 0. Each charge's lowest state was then solved again, in every functional, with a free spin and a search for lower electronic states. A charge counts only if it stays at the defect. Its periodic images are removed by this study's own solution of Komsa and Pasquarello's model, with a Gaussian charge and a fitted dipole between layers of calculated permittivity, lined up at the far atoms. As a check, HSE06 relaxed each state again in a cell of twice the area, without that search. A layer's band edges are calculated apart, in the same functional on a k-mesh, and lined up by the potential at its inner atoms. They are the bulk material's, and lack a thin layer's confinement, though a monolayer's are those of the lone sheet. A crystal's have r²SCAN's shift from spin–orbit coupling, which nothing else has, and a glass's lie in the tails of its bands. No energy has vibrations or temperature.", "known_errors": "Against 10 measured levels of dangling bonds at Si and SiC under SiO₂, HSE06 was 0.58 eV off on average (28% of the gap). That failed our check, as it did no better between like cases than predicting no change. On Si its +1/0 levels were on average 0.31 eV too low (28%), and its 0/−1 levels 0.13 eV too high (12%). On SiC those of a C adatom over a second-layer C, which may not be the measured centre, were 2.01 eV too high (62%). Against 46 measured levels of main-group defects in bulk crystals, placed in the middle of such stacks' channels, HSE06 gave a value for 43, and was 0.13 eV off on average (7% of the gap). That missed our marks, but beat predicting no change between like cases. Against 24 measured levels of transition metals placed likewise, HSE06 was 0.18 eV off on average (13% of the gap). That passed our check. Against 9 measured levels in insulators, which are less surely assigned, HSE06 gave a value for 7, and was 0.54 eV off on average (8% of the insulator's calculated gap), mostly too low. That missed our marks, but beat predicting no change between like cases. Against 36 measured valence offsets at insulators, HSE06 was 0.73 eV off on average (36% of their size), mostly too low. That missed our marks, but beat predicting no change between like cases. HSE06's isotropic hyperfine couplings were a median of 22% from 9 measured ones. That missed our marks, but beat predicting no change between like cases. This stack's HSE06 barrier for holes from InAs into amorphous Al₂O₃, as a mean over its interfaces, is 0.59 eV (22%) under the median of 2 laboratories' measurements. This stack's HSE06 barrier for electrons from the valence edge of InAs into amorphous Al₂O₃, as a mean over its interfaces, is 0.10 eV (3%) under the median of 2 laboratories' measurements. A 4×4 k-mesh moved r²SCAN's formation energies of seven defects by up to 0.03 eV (about 1%) in a stack on Si that is 12 Å wide, and a Si vacancy's by 0.18 eV (about 5%) in one of 11 Å. The search for forms had one round unless the method says two, and it can miss a lower one, above all in a glass. After one round, a harder search put some charge over 0.1 eV lower in r²SCAN in 18 of 70 random defects, by 0.55 eV on average (19% of those formation energies) and up to 1.3. After two, a third round did so in 8 of 50 others, by 0.47 eV on average (23% of those formation energies) and up to 1.0. A state with fewer than two unpaired electrons had our DFT code's light search for lower electronic states, and its standard one lowered none of 180 such states. In 139 defects, VASP's r²SCAN levels on the same structures differed by 0.02 eV on average (0.8% of the first layer's HSE06 gap).", "notes": ["In HSE06's charge +2 every held start rebonded, so that the defect left the site at which it was made, or spread into the glass. A level to a charge that stayed includes that rearrangement, which needn't be undone when the carrier returns.", "In a cell of twice the area, charge +2 relaxed to other bonds, which is part of its change there.", "No vacancy was annealed. An ionic glass can close up around an ionised one, so charge +2 may reach lower forms, which would raise its levels. In two bulk cells of amorphous IGZO, anneals gained 0.5 to 0.9 eV, though much of that may have been the glass's own ageing.", "The defect may have further levels in its own layer's wider gap, since a charge whose orbital lies in the bands of InAs can't be kept on it here.", "A level within about 1 eV of an edge of amorphous Al₂O₃ may be that of a carrier which the glass traps by itself, beside the defect.", "At a level outside the gap of InAs, one of the two charges would in time give its carrier to those bands. It stays at the defect here, since this thin cell's gap is wider or its own atoms hold it.", "In the cell of twice the area, the stack rearranged far from the defect in charge 0, so that gives no check."], "conventions": "Edges, levels and orbitals count from each functional's own valence edge of InAs, where that layer comes nearest to the defect. A formation energy has the Fermi level there, and exchanges atoms with O₂ molecules. Atoms keep their numbers in the clean stack. The near atoms' places count from the defect's centre, with z across the layers. Each is at its periodic image nearest that, so a bond may cross the cell's edge. An IAO charge is an atom's charge in our DFT code's intrinsic atomic orbitals. A distortion includes any shift of whole layers against each other, which so small a cell can exaggerate.", "the_site_in_the_clean_stack_in_HSE06": {"atoms": [{"atom": "O117", "bonds_angstrom": ["Al 1.755", "Al 1.757", "Al 1.798"], "bond_angles_degrees": [90.9, 111.5, 144.1], "iao_charge": -0.92}], "distances_between_its_neighbours_angstrom": [2.53, 2.94, 3.34]}, "band_edges_eV": {"HSE06": {"InAs": {"valence": 0.0, "conduction": 0.25}, "amorphous Al₂O₃": {"valence": -1.91, "conduction": 3.52}}, "HISS": {"InAs": {"valence": 0.0, "conduction": 0.55}, "amorphous Al₂O₃": {"valence": -2.42, "conduction": 4.08}}, "TASK": {"InAs": {"valence": 0.0, "conduction": 0.57}, "amorphous Al₂O₃": {"valence": -1.44, "conduction": 4.67}}, "r²SCAN": {"InAs": {"valence": 0.0, "conduction": -0.02}, "amorphous Al₂O₃": {"valence": -1.33, "conduction": 3.04}}}, "lowest held charges as the Fermi level rises through the gap of InAs": {"HSE06": ["+2"], "HISS": ["+2"], "TASK": ["+2"], "r²SCAN": ["+2"]}, "charge_transition_levels": [{"charges": "+2/0", "eV": {"HSE06": 2.59, "HISS": 2.91, "TASK": 2.51, "r²SCAN": 2.29}, "against InAs": {"over the conduction edge": ["HSE06", "HISS", "TASK", "r²SCAN"]}, "in_HSE06": {"both_charges_can_be_the_lowest": true, "note": "The two charges differ in their bonds, so the distortion and any relaxation energy include that rebonding, which may have a barrier.", "from the edges of InAs, eV": {"over_valence": 2.59, "under_conduction": -2.34}, "from the edges of amorphous Al₂O₃, eV": {"over_valence": 4.5, "under_conduction": 0.94}}}], "charge_states": [{"charge": "+2", "formation_energy_eV": {"r²SCAN": 1.54}, "in_HSE06": {"net_spin_moment_mu_B": 0, "atoms": [{"atom": "Al174", "bonds_angstrom": {"O114": 1.794, "O213": 1.797, "O209": 1.8, "O104": 1.942, "O177": 2.049}, "iao_charge": 1.33, "iao_charge_in_the_clean_stack": 1.37}, {"atom": "Al248", "bonds_angstrom": {"O104": 1.722, "O103": 1.754, "O202": 1.77, "O201": 1.803}, "bond_angles_degrees": [89.1, 100.0, 102.8, 115.6, 123.0, 125.3], "iao_charge": 1.34, "iao_charge_in_the_clean_stack": 1.28}, {"atom": "Al226", "bonds_angstrom": {"O197": 1.709, "O110": 1.722, "O209": 1.742, "O104": 1.769}, "bond_angles_degrees": [88.9, 104.6, 107.3, 111.9, 120.5, 124.4], "iao_charge": 1.38, "iao_charge_in_the_clean_stack": 1.38}, {"atom": "In3", "bonds_angstrom": {"O107": 1.982, "As16": 2.553, "As11": 2.601}, "bond_angles_degrees": [111.9, 113.4, 119.4], "iao_charge": 0.74, "iao_charge_in_the_clean_stack": 0.83}, {"atom": "O104", "bonds_angstrom": {"Al248": 1.722, "Al226": 1.769, "Al174": 1.942}, "bond_angles_degrees": [88.0, 121.3, 132.9], "iao_charge": -0.91, "iao_charge_in_the_clean_stack": -0.86}, {"atom": "In6", "bonds_angstrom": {"O110": 2.125, "O109": 2.142, "As15": 2.569, "As14": 2.597}, "bond_angles_degrees": [74.7, 95.2, 102.4, 120.3, 121.8, 131.7], "iao_charge": 0.77, "iao_charge_in_the_clean_stack": 0.82}, {"atom": "O140", "bonds_angstrom": {"Al178": 1.711, "Al253": 1.829, "Al176": 1.852}, "bond_angles_degrees": [94.3, 102.5, 144.7], "iao_charge": -0.93, "iao_charge_in_the_clean_stack": -0.9}, {"atom": "Al224", "bonds_angstrom": {"O149": 1.794, "O131": 1.806, "O230": 1.809, "O208": 1.837, "O235": 2.08}, "iao_charge": 1.33, "iao_charge_in_the_clean_stack": 1.34}], "distances_across_the_defect_angstrom": {"Al174–Al226": 2.58, "Al248–Al226": 3.04, "Al174–Al248": 3.36}, "new_bonds_angstrom": {"In6–O109": 2.14, "O104–Al174": 1.94, "O104–Al226": 1.77, "Al156–O198": 1.98, "Al174–O177": 2.05, "O186–Al255": 2.17, "Al224–O235": 2.08}, "broken_bonds_angstrom": {"In3–O104": 5.02, "In6–O104": 3.68, "O140–Al224": 3.08, "Al156–O177": 2.86, "O198–Al232": 2.9}, "largest_move_of_a_host_atom_angstrom": {"within 5 Å": 2.69}, "included_correction_for_periodic_images_eV": 0.2, "near_atoms_angstrom": {"O104": [-0.05, -0.01, -0.05], "Al248": [0.35, -1.62, 0.42], "Al226": [1.2, 1.21, -0.3], "Al174": [-0.98, -1.59], "O209": [0.65, 1.39, -1.94], "O201": [2.14, -1.59, 0.16], "O114": [-1.95, 1.78, -0.51], "O110": [0.93, 2.46, 0.85], "O213": [-1.76, -0.82, -2.07], "O103": [-0.45, -2.22, 1.86], "O197": [2.88, 0.91, -0.21], "O111": [-2.92, 0.67], "O202": [0.25, -3.0, -0.69], "Al146": [-3.31, 0.9, 0.13], "In6": [0.13, 2.29, 2.81], "In7": [-2.28, -1.45, 2.49], "Al193": [-3.27, -1.52, -1.0], "O177": [-1.4, 2.25, -2.89], "As15": [-1.13, 0.38, 3.98], "O109": [-0.9, 3.95, 1.93], "In3": [3.8, -1.58, 2.76], "Al178": [-4.31, 1.26, -2.66], "As16": [2.0, -2.78, 4.12], "O208": [-3.42, 0.96, -4.1], "As14": [2.15, 3.44, 3.98], "O107": [4.92, -2.85, 1.73], "Al253": [-5.89, -0.78, -1.68], "As11": [5.16, 0.35, 3.86], "O140": [-5.8, 0.48, -3.0], "Al176": [5.51, -0.54, -4.24], "O230": [-2.68, 0.97, -6.37], "Al224": [-4.35, 0.94, -5.69], "O149": [-5.42, -0.5, -5.57], "O131": [-5.2, 2.51, -5.4], "O235": [-4.9, 1.21, -7.67]}}, "change of HSE06's formation energy in a cell of twice the area, eV": 0.09, "higher_forms_without_the_electronic_search": {"r²SCAN": [{"eV_higher": 1.02, "net_spin_moment_mu_B": 0, "new_bonds_angstrom": {"In6–O109": 2.35, "O129–Al173": 1.97, "O148–Al191": 2.09, "Al156–O198": 1.96, "Al174–O177": 1.83, "O209–Al248": 1.84, "Al226–O250": 1.83}, "broken_bonds_angstrom": {"O129–Al232": 4.21, "Al154–O177": 2.82, "Al156–O177": 3.24, "Al173–O209": 3.83, "Al175–O250": 3.22, "Al192–O212": 2.55, "O198–Al232": 3.04}}]}}, {"charge": "0", "formation_energy_eV": {"HSE06": 5.91, "HISS": 6.53, "r²SCAN": 6.11}, "in_HSE06": {"net_spin_moment_mu_B": 0, "atoms": [{"atom": "Al174", "bonds_angstrom": {"O209": 1.782, "O213": 1.804, "O114": 1.813, "Al248": 2.71}, "bond_angles_degrees": [94.7, 100.5, 100.6, 108.9, 121.2, 133.0], "iao_charge": 0.99, "iao_charge_in_the_clean_stack": 1.37}, {"atom": "Al248", "bonds_angstrom": {"O103": 1.809, "O201": 1.876, "O202": 1.919, "O104": 1.999, "Al174": 2.71}, "iao_charge": 0.95, "iao_charge_in_the_clean_stack": 1.28}, {"atom": "Al226", "bonds_angstrom": {"O197": 1.715, "O110": 1.731, "O209": 1.876, "O104": 1.969}, "bond_angles_degrees": [90.0, 98.3, 102.6, 105.9, 106.2, 148.6], "iao_charge": 1.18, "iao_charge_in_the_clean_stack": 1.38}], "distances_across_the_defect_angstrom": {"Al174–Al226": 2.52, "Al248–Al226": 2.62, "Al174–Al248": 2.71}, "new_bonds_angstrom": {"In6–O109": 2.37, "O104–Al226": 1.97, "Al174–Al248": 2.71, "O186–Al255": 2.14}, "largest_move_of_a_host_atom_angstrom": {"within 5 Å": 0.57, "beyond": 0.23}, "localised_orbitals": [{"eV": -0.24, "spin": "both", "filling": 1.0, "share_on_the_near_atoms": 0.83, "largest_shares": {"Al174": 0.22, "Al248": 0.2, "O104": 0.08, "Al226": 0.08}}], "included_correction_for_periodic_images_eV": 0.0, "near_atoms_angstrom": {"Al174": [-0.83, 0.34, -1.18], "Al248": [0.4, -1.34, 0.56], "Al226": [1.33, 1.03, -0.08], "O104": [1.35, 0.05, 1.63], "O209": [0.56, 1.28, -1.77], "O114": [-1.91, 1.68, -0.59], "O201": [2.14, -1.5, -0.1], "O213": [-1.86, -0.95, -1.92], "O110": [1.13, 2.52, 0.78], "O103": [-0.5, -2.18, 1.89], "O202": [0.18, -2.9, -0.54], "O111": [-2.96, -0.67, 0.77], "O197": [3.01, 0.92, -0.44], "In6": [0.42, 1.87, 2.68], "Al146": [-3.31, 0.95, 0.19], "Al193": [-3.31, -1.53, -0.84], "In7": [-2.29, -1.44, 2.59]}}}], "to_add_to_HSE06's_formation_energies_eV": {"with O from amorphous Al₂O₃ that is in equilibrium with the element Al": -5.0}, "charges_tried_and_not_held": {"HSE06": {"+1": "an electron lay in the stack's own empty states, wholly or in part"}, "r²SCAN": {"+1": "an electron lay in the stack's own empty states, wholly or in part"}}, "agreement_of_the_functionals": {"formation_energies_of_one_sign": "2 of 2"}, "run_times": ["r²SCAN relaxation in our DFT code, 13 runs (255 to 256 atoms): 126 to 2,203 s each on 16 vCPUs (AMD EPYC, AMD EPYC 9755, Intel Xeon, Intel Xeon 6975P-C).", "search of the defect's forms with the learned potential PET-MAD, 2 runs (255 atoms): 447 to 562 s each on 16 vCPUs (Intel Xeon).", "r²SCAN single point with a search for lower states in our DFT code (256 atoms): 169 s on 32 vCPUs (Intel Xeon).", "r²SCAN rough single points on the proposed forms in our DFT code, 2 runs (255 atoms): 106 to 175 s each on 16 vCPUs (AMD EPYC, Intel Xeon).", "relaxations with a learned potential, and not DFT, 4 runs (255 atoms): 8 to 14 s each on one shared H100.", "r²SCAN single point with a search for lower states in our DFT code, 2 runs (255 atoms): 14 s each on one H100.", "HSE06 relaxation in our DFT code, 6 runs (255 to 511 atoms): 24 to 79 s each on one H100.", "HSE06 single point with a search for lower states in our DFT code (256 atoms): 52 s on one H200.", "HSE06 single point with a search for lower states in our DFT code, 2 runs (255 atoms): 49 to 50 s each on one H100.", "HISS single point with a search for lower states in our DFT code, 2 runs (255 atoms): 64 to 66 s each on one H100.", "HISS single point with a search for lower states in our DFT code (256 atoms): 79 s on one H200.", "TASK single point with a search for lower states in our DFT code, 2 runs (255 atoms): 15 s each on one H100.", "TASK single point with a search for lower states in our DFT code (256 atoms): 122 s on 32 vCPUs (AMD EPYC).", "r²SCAN relaxation in our DFT code (256 atoms): 17 s on one H100.", "HSE06 relaxation in our DFT code (512 atoms): 60 s on one H200."]}